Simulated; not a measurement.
{"formula": "Sr10N5BrCl4", "space_group": "R-3m", "property": "band gap under pressure", "method": {"name": "r²SCAN, from cells of slightly less and more volume with the shape and atoms relaxed, at 0 K", "program": "dft", "known_error": "In our tests of r²SCAN on nine mostly stiff crystals without moments, the gap's dE/d ln V was on average 1.0 eV from the measured one and its dE/dP 7 meV per GPa, though a soft crystal's error per GPa can be many times that."}, "notes": ["The remaining notes are on the crystal's structure and ground state.", "The gap in r²SCAN is typically 20 to 30% too narrow, by our tests."], "structure": {"cell": {"a": 3.897, "c": 106.387}, "sites": [["Sr", "6c", 0, 0, 0.0534], ["Sr", "6c", 0, 0, 0.1446], ["Sr", "6c", 0, 0, 0.2547], ["Sr", "6c", 0, 0, 0.3459], ["Sr", "6c", 0, 0, 0.4528], ["N", "3a", 0, 0, 0], ["N", "6c", 0, 0, 0.2013], ["N", "6c", 0, 0, 0.3994], ["Br", "3b", 0, 0, 0.5], ["Cl", "6c", 0, 0, 0.099], ["Cl", "6c", 0, 0, 0.3003]], "relaxed_in": "r²SCAN", "starting_structure": "a guess, made by putting other elements into another crystal's structure, and relaxing or resizing it with learned potentials"}, "values": {"gap_slope_with_pressure_meV_per_GPa": -42.4, "gap_slope_with_log_volume_eV": 2.23, "least_direct_gap_slope_with_log_volume_eV": null, "hydrostatic_bulk_modulus_GPa": 52.5}, "ground_state": {"method": "r²SCAN", "program": "dft", "energy_above_hull_meV_per_atom": 0, "band_gap_eV": 2.22, "magnetic_order": "none"}, "notes_on_the_results": {"notes": ["With 2% less and more volume (steps of 0.02 in ln V), and the shape and atoms relaxed, the pressure changes by +1.10 and −1.00 GPa, which is a bulk modulus of 52.5 GPa. Each 1% of volume changes a by 0.32% and c by 0.37%.", "The r²SCAN gap changes by −45 meV when squeezed and by +44 meV when stretched, so dE/d ln V is 2.23 eV and dE/dP is −42.4 meV per GPa.", "The least direct gap is given no slope, since the cell folds the bands of a smaller one."]}, "run_times": {"this_property": ["r²SCAN relaxation in a fixed cell, 5 runs (20 atoms, 100 k-points): from 5 s (2 steps) to 20 s (3 steps) on 16 vCPUs, summing to 65 s.", "r²SCAN single point with band energies, 2 runs (20 atoms, 49 k-points, bands at 15 k-points): 27 to 28 s each on 4 vCPUs (Intel Xeon).", "r²SCAN single point with band energies (20 atoms, 49 k-points, bands at 15 k-points): 8 s on 16 vCPUs (Intel Xeon).", "Together these used 23 vCPU-minutes."]}}